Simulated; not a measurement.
{"formula": "Co3Sn5Ge", "space_group": "C2/m", "property": "magnetic ground state among collinear orders", "method": {"name": "r²SCAN", "program": "dft", "known_error": "On metals of V to Ni other than oxides and halides in our tests, it told rightly whether a magnet has a net moment or is an antiferromagnet in 82 of 96, made strong magnets' net moments 14% too large on average, and gave moments to 13 of 22 that have no magnetic order. Its competing phases and elements may have used any of our builds. Put on one zero, their energies agreed within 0.13 meV per atom in nine of ten, but about one magnetic run in fifty ended in another state."}, "notes": ["The moments are spins alone, and a site's is that within a sphere whose radius is about 0.4 of its atom's shortest bond.", "A label such as Co1 counts that element's sites, in the structure's order.", "The values with spin–orbit coupling rest on a further run, with no atom moved and the spins started along c. All the others leave it out.", "The polarisation is averaged over about 0.1 eV.", "Moments that are too large can reverse the polarisation's sign, as they do in iron.", "r²SCAN puts the magnetic metals Cr, Fe and Co too low in energy beside many of their compounds, so one that has been made can seem unstable, most of all where that element is among its competing phases. r²SCAN puts grey tin, the reference for Sn, about 0.1 eV per atom too far below white tin, the metal (against the real difference in Mehl et al., arXiv:2010.07168). So a metal's formation energy can be about 0.1 eV too high for each Sn atom, as our fit to measured intermetallics also finds, with a wide scatter. That changes its energy above the hull only where elemental Sn is a competing phase.", "In our tests r²SCAN made most magnetic metals' net moments too large, a few by over half. A weak moment can be several times too large, and even a large one may not be real."], "caution": "Some of these results are doubtful; see the notes after them.", "structure": {"cell": {"a": 10.832, "b": 8.729, "c": 9.088, "beta": 120.25}, "sites": [["Co", "2a", 0, 0, 0], ["Co", "2c", 0, 0, 0.5], ["Co", "4i", 0.3016, 0, 0.3151], ["Co", "4i", 0.3372, 0, 0.8264], ["Sn", "4g", 0, 0.2841, 0], ["Sn", "4i", 0.2337, 0, 0.0115], ["Sn", "4i", 0.4413, 0, 0.6358], ["Sn", "8j", 0.1732, 0.2178, 0.6601], ["Ge", "4i", 0.0853, 0, 0.3042]], "relaxed_in": "r²SCAN", "starting_structure": "a calculated one from the Alexandria database"}, "values": {"magnetic_order": "ferromagnetic", "kind_of_order_is_decided_in_this_method": true, "net_moment_μB_per_formula_unit": 1.9, "magnetisation_T": 0.12, "site_moments_μB": {"Co1": 0.82, "Co2": 0.89, "Co3": 0.37, "Co4": 0.91}, "spin_polarisation_at_fermi_level_percent": 20, "with_spin_orbit": {"sizes_of_spin_moments_μB": {"Co": {"from": 0.35, "to": 0.9}}, "net_spin_moment_μB_per_formula_unit": 1.87}, "without_it_on_the_same_k_points": {"sizes_of_spin_moments_μB": {"Co": {"from": 0.36, "to": 0.91}}, "net_spin_moment_μB_per_formula_unit": 1.89}, "list_of_orders": [{"order": "parallel spins", "energy_meV_per_magnetic_atom": 0}, {"order": "spins opposed in none of the Co4–Co4 pairs at 3.34 Å, none of the Co3–Co3 pairs at 3.90 Å, half of the Co2–Co3 pairs at 4.36 Å, half of the Co1–Co2 pairs at 4.54 Å and none of the Co1–Co4 pairs at 4.67 Å", "energy_meV_per_magnetic_atom": 10.9}, {"order": "spins opposed in none of the Co4–Co4 pairs at 3.34 Å, all of the Co1–Co2 pairs at 4.54 Å and none of the Co1–Co4 pairs at 4.67 Å (0.6 to 0.8 μB on only 2/3 of the Co)", "energy_meV_per_magnetic_atom": 17.3}]}, "ground_state": {"method": "r²SCAN", "program": "dft", "energy_above_hull_meV_per_atom": 110}, "notes_on_the_results": {"notes": ["By their coarse meshes of k-points, the list's energies can be several meV off.", "This is the lowest state found from 27 collinear starts. The list's distances and energies, per magnetic atom, are from rougher runs with fewer k-points, on the structure relaxed from parallel spins. With the two compared states relaxed and with the full k-points, the best other state of short period (spins opposed in none of the Co4–Co4 pairs at 3.34 Å, all of Co1–Co2 at 4.54 Å and none of Co1–Co4 at 4.67 Å) lies 14.8 meV per magnetic atom higher. An order that turns over less often, as with two layers up and two down, or unevenly, as with one spin in four, lies closer to parallel spins, at +9.2 meV per magnetic atom with the full k-points, but isn't counted as the best other state. The list leaves out further states, from +19.2 up. The atoms that count as magnetic here are 2/3 of the Co.", "The minority spin has a gap of 0.11 eV, with the Fermi level within 0.05 eV of its upper edge."]}}